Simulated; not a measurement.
{"title": "Selective deposition: a molecule's loss from a full layer of BuSH [butanethiol] on bare Ru(0001), by NH₃ [ammonia]", "notation": "A star marks what is bound to the surface. Where an atom or a bond is called the face's, it may be the layer's.", "scope": "Only a few sorts of loss were searched, and “the by-product” is whatever leaves the layer. The co-reactant has to react within the layer. Any that splits elsewhere on the metal and diffuses in is left out. No other isomer of what leaves was searched.", "series": [{"series": "Selective deposition: a molecule's loss from a layer of BuSH [butanethiol] on each surface, by NH₃ [ammonia]", "what_changes": "the surface"}, {"series": "Selective deposition: a molecule's loss from a layer of each inhibitor on bare Ru(0001), by NH₃ [ammonia]", "what_changes": "the inhibitor"}, {"series": "Selective deposition: a molecule's loss from a layer of BuSH [butanethiol] on bare Ru(0001), by each co-reactant", "what_changes": "the co-reactant"}], "method": {"slab": "The slab was cut from the bulk crystal, with 4 atomic layers. The lowest 2 are held at the bulk's places. Its pattern was then repeated in a wider cell. It carries a layer of C₄H₉S from BuSH, held by S–Ru bonds (BuSH → C₄H₉S* + ½ H₂), with 9 in the cell, or 5.7 per nm². Learned potentials proposed that packing, and it's full by our own criterion. For each sort of loss up to three molecules were tried, from the half that the potential finds better held (or the nearest pairs, for a disulfide), and the easiest is given. A weaker one may go sooner, and the last ones later. For this record DFT relaxed all but the 50 held atoms of the slab's 226 (Ru₁₀₀C₃₆H₈₁S₉), in a periodic cell of 13.49 by 13.49 Å at 120° (1.57 nm²) that is 30 Å high.", "dft": "Plane-wave PAW DFT, with a cutoff of 510 eV (around which the plane waves fade out), a 2×2 mesh of k-points shifted from Γ by 0.5 and 0.5 of a step, Gaussian smearing of 0.2 eV and a dipole correction. Each gas is one molecule in a box, at the same cutoff. Structures were converged on r²SCAN+rVV10's own forces, to 0.03 eV/Å unless a doubt says otherwise, by our optimiser, in which a learned potential only chooses the next point. Each energy is then a single point with a search for lower electronic states, magnetic ones included. The values in optB88-vdW, rev-vdW-DF2 and RPBE are such single points on r²SCAN+rVV10's structures, and not those methods' own minima or saddles. RPBE has no dispersion term, so can put a state that dispersion binds, as it does a large adsorbed molecule, far too high.", "search_for_poses": "The bound state is the lowest unreacted one that the searches for reactions met, so only places near the reacting sites were tried.", "search_for_reactions": "The sorts of reaction were chosen by rule, from the molecule's groups and the face's sites. Each was searched with the potential PET-MAD (PET-MAD-S 1.6, learned from r²SCAN without spin), with D3(BJ) added, from many docked starts at a few sites of each kind, by climbing from half-made bonds and by driving them. DFT followed the likeliest paths of the likeliest sorts, going by their tops and by how firmly their products are held. A product is its own path's, and a lower one may lie at another site. A saddle has a negative curvature in DFT, and was followed down on both sides. No barrier was searched for between the gas, the bound state and a path's own start. A lower path, or another reaction altogether, may exist.", "warnings": "The optimiser's points go through the program's interface for dynamics, which can warn of a trajectory's energy whenever the search jumps to an unrelated structure. A real change of electronic state at a given structure shows against its single point, and is then listed as a doubt.", "states": "All of these are r²SCAN+rVV10's, unless a key names another method. An atom's number is its place in the cell, and a bonded neighbour is any atom within about 1.3 times the sum of the covalent radii, which at a saddle can be a mere contact. Energies count from the surface before the step, with any arriving gas far away. An imaginary wavenumber is from DFT's curvature along a direction that the optimiser's model gave, so its size is a lower limit. Where a molecule has no bound empty level, its LUMO is a state of its box. A d band's centre is taken from 10 eV below the Fermi level to 5 eV above. The dipole is the whole cell's, and is positive where its positive end is on top. Lists of vibrations hold the other atoms still, and so can give a smaller imaginary one. Positions are those of the molecule and the atoms that hold it, with the vacuum along +z."}, "known_errors": ["This method's transition states missed our check against measurements: r²SCAN+rVV10 put 18 of 19, mostly of small molecules on silicon and metals, lower against the gas than experiments do, and was off by 0.38 eV on average (76% of their mean size, or 3.7 decades in a rate at 250 °C), and rev-vdW-DF2 by 0.30 eV (59%). A second check judged r²SCAN+rVV10's mean errors by pass marks that we fixed beforehand. Its measurements are mostly of small molecules, and its desorptions mostly of weakly bound ones, near 200 K. The 55 free-energy barriers to desorption from metals were 22% off, mostly too high, which passes, but is no better than guessing one value for all (rev-vdW-DF2 was 30% off, mostly too low, and misses). Without Au and Ag r²SCAN+rVV10's error is 32%, which would miss. The 31 on bare oxides and graphite were 18% off, which passes (rev-vdW-DF2 was 29% off, and misses). The 20 prefactors of desorption were 1.5 decades off, mostly too high, which only just passes, but is no better than guessing one value for all. The 16 free-energy barriers to a first reaction on metals were 26% off, mostly too low, which misses (rev-vdW-DF2 was 26% off, mostly too low, and misses). The 14 free-energy barriers to a layer's decomposition on metals were 51% off, mostly too high, which misses, and is no better than guessing one value for all (rev-vdW-DF2 was 50% off, and misses). The worst was four times too high, in a perfect layer that left its fragments no free site, and 3 more layers gave no value. The 10 chances that a precursor reacts at a collision were 4.2 decades off, too high in 8, which misses, and is no better than guessing one value for all (rev-vdW-DF2 was 4.0 decades off, too high in 8, and misses). About half of those references are our estimates from the dose that saturates a face, whereas the calculation is for its best site. The 12 chances that H₂ or CH₄ reacts at a collision with a metal were 1.6 decades off, too high in 12, which passes (rev-vdW-DF2 was 1.0 decades off, too high in 10, and passes). The 43 full layers' densities were 27% off, which misses. On metals the outcome was right for 42 of 43 molecules that react on heating, and 18 of 27 that leave whole, which misses. Another 5 of its slowest cases hadn't ended. No rate was checked for a precursor of Mo, Ru or Hf, on a native oxide, or for any precursor on a layer.", "Outside the rates, energies are electronic ones, extrapolated to no smearing, with no zero-point, thermal or entropy terms and no spin–orbit coupling. They hold for this slab and coverage, and the slab's size wasn't varied for this case.", "The layer is one small, perfect patch, and its neighbours' rearranging adds noise to every energy. A molecule beside a gap, a step or an earlier loss may go much sooner. One that has made further bonds to the face or to its neighbours, which this layer leaves out, may go much later.", "These are calculated steps on ideal slabs, and no forecast of whether or where a film grows, even where the methods agree. A rule that we built on such steps called 22 of 50 published cases of selective deposition rightly (44%), where always saying “no selectivity” gets 25."], "doubts": ["Some of these results are doubtful; see the notes after them."], "binding": {"value": {"quantity": "adsorption energy, which is negative where it binds. With its sign turned it's the barrier to desorption, if none lies in the way of adsorption", "eV": {"r²SCAN+rVV10": -0.12, "optB88-vdW": 0.0, "rev-vdW-DF2": 0.02, "RPBE": 0.83}, "agreement": "The slab's 3 methods with dispersion lie on both sides of zero, and span 0.14 eV, or 117% of r²SCAN+rVV10's value. RPBE, without dispersion, has the opposite sign to r²SCAN+rVV10."}, "held_by": "1 bond between its N and the face's Ru and 1 hydrogen bond between its H and the face's S", "shortest_distances_Å": {"its N to the face's Ru": 2.17, "its H to the face's S": 2.7}, "states": {"the surface alone": {"bonded_neighbours_Å": {"Ru86": "S147 2.38, 9 Ru at 2.58 to 2.74"}, "bader_charges_e": {"Ru86": 0.1}, "work_function_eV": 2.86, "d_band_centres_from_the_fermi_level_eV": {"Ru86": -1.84}, "dipole_e_Å": 1.98}, "the free molecule": {"bonded_neighbours_Å": {"N227": "H229 1.01, H228 1.01, H230 1.01", "H228": "N227 1.01"}, "bader_charges_e": {"N227": -1.05, "H228": 0.35}, "homo_lumo_gap_eV": {"r²SCAN+rVV10": 6.23}}, "the bound molecule": {"bonded_neighbours_Å": {"Ru86": "N227 2.17, 9 Ru at 2.56 to 2.71", "N227": "H228 1.01, H229 1.01, H230 1.01, Ru86 2.17", "H228": "N227 1.01"}, "bader_charges_e": {"Ru86": 0.18, "N227": -1.09, "H228": 0.4, "sum over the atoms from the gas": 0.11}, "work_function_eV": 2.63, "dipole_e_Å": 2.16}}, "vibrations": {"method": "r²SCAN+rVV10, harmonic, with imaginary wavenumbers written as negative", "moving_atoms": "H3N", "zero_point_energy_less_the_reactants_eV": 0.13, "wavenumbers_per_cm": [3581, 3560, 3427, 1594, 1585, 1060, 623, 589, 397, 256, 229, 202]}, "positions_Å": "Ru86 9.46 5.44 12.28; N227 9.61 5.42 14.44; H228 8.79 5.90 14.79; H229 9.62 4.47 14.79; H230 10.45 5.91 14.72"}, "reactions": [{"sort": "the group's replacement by the co-reactant", "equation": "C₄H₉S* + NH₃ → BuSH + NH₂*", "reacting_bonds": {"where_the_path's_search_began": "at a Ru atom bonded to nine Ru and one S, for the first molecule that was tried", "bonds_to_form": ["H228–S119"], "bonds_to_break": ["N227–H228"], "pairs_that_the_search_drew_together": ["N227–Ru78"], "bonds_free_to_break_or_stay": ["S119–Ru78", "S119–Ru79", "S119–Ru83"]}, "outcome": "One saddle was found on the path.", "doubts": ["Some of these results are doubtful; see the notes after them."], "values": [{"quantity": "barrier, from the bound molecule to the highest saddle", "eV": {"r²SCAN+rVV10": 1.38, "optB88-vdW": 1.31, "rev-vdW-DF2": 1.31, "RPBE": 1.53}, "agreement": "The slab's 3 methods with dispersion span 0.07 eV, or 5% of r²SCAN+rVV10's value."}, {"quantity": "energy of the highest saddle, from the reactants apart", "eV": {"r²SCAN+rVV10": 1.25, "optB88-vdW": 1.31, "rev-vdW-DF2": 1.32, "RPBE": 2.36}, "agreement": "The slab's 3 methods with dispersion agree on the sign, and span 0.07 eV, or 6% of r²SCAN+rVV10's value. RPBE, without dispersion, has the same sign as r²SCAN+rVV10."}, {"quantity": "reaction energy with all the products on the surface, from the reactants apart", "eV": {"r²SCAN+rVV10": 0.87, "optB88-vdW": 0.92, "rev-vdW-DF2": 0.96, "RPBE": 2.03}, "agreement": "The slab's 3 methods with dispersion agree on the sign, and span 0.09 eV, or 10% of r²SCAN+rVV10's value. RPBE, without dispersion, has the same sign as r²SCAN+rVV10."}, {"quantity": "reaction energy with the by-product in the gas, from the reactants apart", "eV": {"r²SCAN+rVV10": 1.81, "optB88-vdW": 1.83, "rev-vdW-DF2": 1.71, "RPBE": 0.19}, "agreement": "The slab's 3 methods with dispersion agree on the sign, and span 0.12 eV, or 7% of r²SCAN+rVV10's value. RPBE, without dispersion, has the same sign as r²SCAN+rVV10."}, {"quantity": "desorption energy of the by-product, which includes the surface's relaxation afterwards, with no barrier searched for", "eV": {"r²SCAN+rVV10": 0.94, "optB88-vdW": 0.91, "rev-vdW-DF2": 0.75, "RPBE": -1.84}, "agreement": "The slab's 3 methods with dispersion agree on the sign, and span 0.19 eV, or 20% of r²SCAN+rVV10's value. RPBE, without dispersion, has the opposite sign to r²SCAN+rVV10."}], "states": [{"state": "the path's start", "is": "a minimum", "energy_eV": 0.31, "lengths_Å": {"H228–S119": 2.36, "N227–H228": 1.01, "N227–Ru78": 2.19, "S119–Ru78": 2.97, "S119–Ru79": 2.3, "S119–Ru83": 2.47}}, {"state": "the saddle", "is": "a saddle", "energy_eV": 1.25, "lengths_Å": {"H228–S119": 1.52, "N227–H228": 1.45, "N227–Ru78": 2.15, "S119–Ru78": 2.84, "S119–Ru79": 2.32, "S119–Ru83": 2.5}, "angles_deg": {"N227–H228–S119": 153, "Ru78–S119–H228": 55, "Ru79–S119–H228": 112, "Ru83–S119–H228": 102}, "imaginary_wavenumber_per_cm": 1082, "bonded_neighbours_Å": {"Ru78": "N227 2.15, 9 Ru at 2.51 to 2.74, S119 2.84", "Ru79": "S119 2.32, 9 Ru at 2.57 to 2.76", "Ru83": "S119 2.50, 9 Ru at 2.58 to 2.75", "S119": "H228 1.52, C118 1.83, Ru79 2.32, Ru83 2.50, Ru78 2.84", "N227": "H229 1.01, H230 1.02, Ru78 2.15, Ru77 2.33", "H228": "S119 1.52"}, "bader_charges_e": {"Ru78": 0.19, "Ru79": 0.07, "Ru83": 0.09, "S119": -0.32, "N227": -1.15, "H228": 0.3}, "work_function_eV": 2.73, "dipole_e_Å": 2.08, "other_bonds_since_the_reactants": "Ru77–N227 formed"}, {"state": "the path's end", "is": "a minimum", "energy_eV": 0.87, "lengths_Å": {"H228–S119": 1.35, "N227–H228": 2.25, "N227–Ru78": 2.07, "S119–Ru78": 2.94, "S119–Ru79": 2.3, "S119–Ru83": 2.6}, "bonded_neighbours_Å": {"Ru78": "N227 2.07, 9 Ru at 2.53 to 2.74", "Ru79": "S119 2.30, 9 Ru at 2.58 to 2.76", "Ru83": "9 Ru at 2.58 to 2.75, S119 2.60", "S119": "H228 1.35, C118 1.84, Ru79 2.30, Ru83 2.60", "N227": "H229 1.02, H230 1.02, Ru78 2.07, Ru77 2.10", "H228": "S119 1.35"}, "bader_charges_e": {"Ru78": 0.21, "Ru79": 0.05, "Ru83": 0.07, "S119": -0.03, "N227": -1.1, "H228": -0.01}, "work_function_eV": 2.7, "dipole_e_Å": 2.11, "other_bonds_since_the_reactants": "Ru77–N227 formed"}, {"state": "the surface after the step", "is": "a minimum", "lengths_Å": {"N227–Ru78": 2.05}, "bonded_neighbours_Å": {"Ru78": "N227 2.05, 9 Ru at 2.58 to 2.74", "Ru79": "9 Ru at 2.54 to 2.70", "Ru83": "S203 2.32, 9 Ru at 2.58 to 2.75", "N227": "H229 1.01, H230 1.02, Ru78 2.05, Ru77 2.13"}, "bader_charges_e": {"Ru78": 0.2, "Ru79": -0.01, "Ru83": 0.07, "N227": -1.1}, "work_function_eV": 2.75, "dipole_e_Å": 2.07, "other_bonds_since_the_reactants": "Ru77–N227 and Ru83–S203 formed"}, {"state": "the leaving gas", "is": "a molecule of C₄H₁₀S", "lengths_Å": {"H228–S119": 1.34}, "bonded_neighbours_Å": {"S119": "H228 1.34, C118 1.82", "H228": "S119 1.34"}, "bader_charges_e": {"S119": 0.0, "H228": -0.06}, "homo_lumo_gap_eV": {"r²SCAN+rVV10": 5.37}}], "vibrations_at_its_top": {"method": "r²SCAN+rVV10, harmonic, with imaginary wavenumbers written as negative", "moving_atoms": "C4H12NS", "zero_point_energy_less_the_reactants_eV": -0.06, "wavenumbers_per_cm": [3546, 3416, 3099, 3085, 3082, 3043, 3026, 3017, 3009, 3002, 2981, 1498, 1488, 1484, 1473, 1470, 1432, 1396, 1394, 1368, 1322, 1303, 1285, 1215, 1201, 1141, 1109, 1065, 1047, 1024, 905, 896, 772, 731, 726, 699, 677, 621, 473, 423, 400, 364, 281, 244, 229, 220, 199, 170, 139, 131, 123, 92, 52, -1084]}, "positions_Å": {"the saddle": "Ru77 9.37 0.77 12.47; Ru78 6.82 0.79 12.24; Ru79 4.08 0.77 12.31; Ru83 5.40 3.07 12.33; C115 4.65 2.24 19.57; C116 4.03 1.62 18.33; C117 4.79 1.94 17.04; C118 4.03 1.45 15.83; S119 5.00 1.57 14.28; H120 4.67 3.33 19.49; H121 4.10 1.98 20.47; H122 5.68 1.90 19.70; H123 3.00 1.98 18.22; H124 3.96 0.54 18.44; H125 4.96 3.02 16.95; H126 5.78 1.48 17.08; H127 3.12 2.03 15.66; H128 3.75 0.39 15.90; N227 7.77 0.76 14.17; H228 6.38 0.99 14.53; H229 7.99 -0.09 14.67; H230 8.12 1.58 14.66", "the surface after the step": "Ru77 9.36 0.76 12.53; Ru78 6.76 0.81 12.32; Ru79 4.06 0.75 12.28; Ru83 5.41 3.09 12.32; N227 7.87 0.79 14.05; H229 7.80 -0.03 14.64; H230 7.91 1.64 14.61"}, "notes_on_the_results": {"doubts": ["The path's start lies 0.44 eV above the adsorbed complex. No path up to it was converged, so a higher saddle may lie there."]}}], "rates": {"about": "Rates are by transition-state theory, from each named method's energies on r²SCAN+rVV10's structures, with a value for each temperature. The spread is the range of the methods' logarithms. rev-vdW-DF2 and optB88-vdW are close kin, so their agreement shows little. Gases are ideal, with their translation, rigid rotation, symmetry number and spin. Calculated vibrations are r²SCAN+rVV10's harmonic ones, of the whole molecule and of the surface's light atoms that it engages. A small imaginary one counts as real, and any under 50 cm⁻¹ is raised to that. Every site is taken to cover 0.2 nm², to match the calculated one, to ignore its neighbours and to trap each molecule that strikes it while it's empty. Desorption follows from that by detailed balance. “At once” marks a constant over kT/h, about 10¹³ s⁻¹, where this theory fails and no spread is given. A reaction's rate is how fast an unreacted site is converted for good, if that were its only reaction. A layer's group that leaves as a molecule counts as lost only once it's in the gas. The rate includes the wait for a molecule, so it can't exceed the collisions, and methods that all reach that limit may still differ on the barrier. Tunnelling, other conformers and a weakly bound molecule's free gliding are left out, so the spread isn't the whole error. These are single steps on an ideal face, and not rates of growth.", "celsius": [150, 250, 350, 450], "gas_pressure_Pa": 10, "log10_collisions_with_a_site_per_second": [4.8, 4.7, 4.7, 4.7], "the_whole_molecule": {"vibrations": "calculated", "entropy_of_adsorption_J_per_mol_K_at_250_C_and_1_bar": -156, "desorption": {"log10_rate_constant_per_second": {"r²SCAN+rVV10": ["at once", "at once", "at once", "at once"], "rev-vdW-DF2": ["at once", "at once", "at once", "at once"], "optB88-vdW": ["at once", "at once", "at once", "at once"]}}, "log10_share_of_sites_taken_if_it_did_not_react": {"r²SCAN+rVV10": [-11.9, -12.0, -12.0, -12.0], "rev-vdW-DF2": [-13.6, -13.3, -13.1, -13.0], "optB88-vdW": [-13.3, -13.1, -12.9, -12.8], "spread": [1.7, 1.3, 1.1, 1.0]}}, "reactions": [{"equation": "C₄H₉S* + NH₃ → BuSH + NH₂*", "vibrations": "calculated", "over_its_transition_state_from_the_bound_molecule": {"log10_prefactor_per_second_at_250_C": 12.9, "arrhenius_activation_energy_eV_at_250_C": {"r²SCAN+rVV10": 1.21, "rev-vdW-DF2": 1.14, "optB88-vdW": 1.14}, "log10_rate_constant_per_second": {"r²SCAN+rVV10": [-1.4, 1.3, 3.2, 4.5], "rev-vdW-DF2": [-0.6, 2.0, 3.7, 5.0], "optB88-vdW": [-0.6, 1.9, 3.7, 5.0], "spread": [0.8, 0.7, 0.5, 0.5]}}, "log10_reverse_rate_constant_per_second": {"r²SCAN+rVV10": [9.6, 10.3, 10.8, 11.1], "rev-vdW-DF2": [9.9, 10.5, 11.0, 11.3], "optB88-vdW": [9.6, 10.3, 10.8, 11.1], "spread": [0.3, 0.2, 0.2, 0.2]}, "desorption_of_its_by_product": {"log10_prefactor_per_second_at_250_C": 19.1, "arrhenius_activation_energy_eV_at_250_C": {"r²SCAN+rVV10": 0.83, "rev-vdW-DF2": 0.64, "optB88-vdW": 0.81}, "log10_rate_constant_per_second": {"r²SCAN+rVV10": [9.1, 11.1, 12.3, "at once"], "rev-vdW-DF2": [11.4, 12.9, "at once", "at once"], "optB88-vdW": [9.5, 11.3, 12.5, "at once"], "spread": [2.3, 1.8, null, null]}}, "log10_chance_that_a_colliding_molecule_reacts_before_it_leaves": {"r²SCAN+rVV10": [-18.7, -15.5, -13.5, -12.1], "rev-vdW-DF2": [-19.0, -16.1, -14.1, -12.6], "optB88-vdW": [-19.1, -16.0, -14.0, -12.5], "spread": [0.4, 0.6, 0.6, 0.5]}, "log10_rate_per_site_per_second": {"r²SCAN+rVV10": [-13.9, -10.7, -8.8, -7.5], "rev-vdW-DF2": [-14.2, -11.3, -9.4, -7.9], "optB88-vdW": [-14.4, -11.2, -9.2, -7.8], "spread": [0.5, 0.6, 0.6, 0.4]}}]}, "notes_on_the_results": {"doubts": ["The layer is crowded, in that its weakest molecule gains 1.0 eV less than a lone one in r²SCAN+rVV10. Any one molecule's loss can relieve that, so a fast loss may only thin the layer.", "The face has rearranged under the bound molecule, in that 1 of its Ru–S bonds parted. The binding includes that, and no barrier to it was searched for."]}, "run_times": ["r²SCAN+rVV10 relaxation, with the learned potential PET-MAD choosing the steps, 5 runs (215 to 230 atoms): 297 to 1,041 s each on 16 vCPUs (AMD EPYC).", "r²SCAN+rVV10 single point, with a search for lower electronic states, 8 runs (215 to 230 atoms): 1,692 to 4,601 s each on 16 vCPUs (AMD EPYC, Intel Xeon).", "r²SCAN+rVV10 relaxation of a molecule in the DFT code, with the learned potential PET-MAD choosing the steps, 2 runs (4 to 15 atoms): 13 to 51 s each on 8 vCPUs (AMD EPYC, Intel Xeon).", "r²SCAN+rVV10 single point of a molecule in the DFT code, with a search for lower electronic states, 2 runs (4 to 15 atoms): 14 to 75 s each on 8 vCPUs (AMD EPYC, Intel Xeon).", "search for the step's paths with the learned potential PET-MAD and D3(BJ) (230 atoms): 5,841 s on 32 vCPUs (Intel Xeon).", "r²SCAN+rVV10 search for saddles and their ends in the DFT code, with the learned potential PET-MAD choosing the steps (230 atoms): 2,600 s on 16 vCPUs (AMD EPYC).", "anneals by molecular dynamics, and relaxations with a learned potential, and not DFT (215 atoms): 50 s on one shared H100.", "rev-vdW-DF2 single point of a molecule in the DFT code, with a search for lower electronic states, 2 runs (4 to 15 atoms): 10 to 63 s each on 8 vCPUs (AMD EPYC, Intel Xeon).", "optB88-vdW single point of a molecule in the DFT code, with a search for lower electronic states, 2 runs (4 to 15 atoms): 10 to 58 s each on 8 vCPUs (AMD EPYC, Intel Xeon).", "RPBE single point of a molecule in the DFT code, with a search for lower electronic states, 2 runs (4 to 15 atoms): 6 to 37 s each on 8 vCPUs (AMD EPYC, Intel Xeon).", "a run of the DFT code that needed more memory (226 atoms): 1,224 s on 16 vCPUs (AMD EPYC).", "rev-vdW-DF2 single point, with a search for lower electronic states (226 atoms): 583 s on 32 vCPUs (AMD EPYC).", "optB88-vdW single point, with a search for lower electronic states (226 atoms): 1,335 s on 16 vCPUs (AMD EPYC).", "RPBE single point, with a search for lower electronic states (226 atoms): 1,309 s on 16 vCPUs (AMD EPYC).", "rev-vdW-DF2 single points on 4 structures in the DFT code, with a search for lower electronic states (230 atoms): 5,163 s on 16 vCPUs (Intel Xeon).", "optB88-vdW single points on 4 structures in the DFT code, with a search for lower electronic states (230 atoms): 3,310 s on 16 vCPUs (AMD EPYC).", "RPBE single points on 4 structures in the DFT code, with a search for lower electronic states (230 atoms): 3,710 s on 16 vCPUs (AMD EPYC).", "r²SCAN+rVV10 force constants by finite differences in the DFT code, 7 runs (215 to 230 atoms): 1,366 to 11,515 s each on 16 vCPUs (AMD EPYC, Intel Xeon).", "r²SCAN+rVV10 force constants by finite differences in the DFT code, 2 runs (4 to 15 atoms): 52 to 766 s each on 8 vCPUs (AMD EPYC, Intel Xeon)."]}